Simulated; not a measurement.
{"formula": "GeSe", "space_group": "Pnma", "property": "a dopant's or impurity's charge states, levels and formation energy", "of": {"defect": "I on Se's site"}, "series": ["Guests on Se's site in GeSe (Pnma)", "I on Se's site in different crystals"], "results": {"r²SCAN+rVV10": {"method": {"name": "r²SCAN+rVV10 supercell at one k-point, searched from several starting structures in PBEsol, corrected for its size, and set against HSE06's band edges, with the energies of the states that are stable or nearly so from a larger supercell of 96 atoms at four k-points", "program": "VASP 6.6.1 for the supercells and the alignment of the band edges, and our DFT code for the host's permittivities, gap in HSE06 and competing phases, with our own scripts for the search, the relaxations and the size correction", "known_error": "As it's run here, 16 levels of single donors were 0.12 eV from measured ones on average, or 39% of their mean depth. It gave no value for 4 more, which may be the harder ones. The tests of the method as it's run here weren't blind: the calculation, and our rules for which values count, were refined after results on those cases had been seen, though nothing was fitted to them. With earlier builds and no larger supercell, a blind test missed our pass mark on 20 donors, whose depths were 0.15 eV from measured ones on average (75% of the mean depth). Formation energies were checked only for 8 interstitial 3d metals in Si, and were 0.43 eV (16%) from measured ones on average, and mostly too low.", "formation_energies": "They are VASP's, all shifted by under 0.01 eV, which is our DFT code's difference from it on single points at a charge of +1, each with its own elements. That is because VASP's PAW files here are lighter."}, "values": {"host_band_gap_in_HSE06_eV": 1.36, "stable_charges": [1], "further_charges_may_be_stable": true, "transition_levels": [], "formation_energy_with_fermi_level_at_valence_band_top_eV": {"+1": 0.86}, "formation_energy_with_fermi_level_in_mid_gap_eV": 1.53, "growth_for_these_energies": {"favours_the_defect": "most", "chemical_potentials_from_elements_at_0_K_eV": {"I": -1.06, "Se": -0.45}, "in_equilibrium_with": ["the phases into which the crystal would decompose, in its place", "elemental Ge", "I₂ gas at 1000 K and 1 bar", "solid GeSe₂ from the Materials Project"]}}, "bader_charges": {"method": "Bader's partition of r²SCAN+rVV10's density in our DFT code, on VASP's structures and spins, in units of e. They are usually much smaller than formal charges.", "by_the_cell's_charge": {"+1": {"guest": -0.34, "atom_that_it_replaces": -0.69, "nearest_neighbours": [{"element": "Ge", "count": 3, "mean_charge": 0.71, "in_the_perfect_crystal": 0.69}]}, "−1": {"guest": -0.4, "atom_that_it_replaces": -0.69, "nearest_neighbours": [{"element": "Ge", "count": 3, "mean_charge": 0.66, "in_the_perfect_crystal": 0.69}]}}}, "second_code": {"method": "Our DFT code repeated the stable states in r²SCAN+rVV10 as single points on VASP's structures and spins, with its own PAW files and its own energies of the elements. It then searched each for a lower electronic state, with the spin free and the atoms held. The structures, the band edges, any change in a larger supercell and any hydrogen-like estimate are taken from the first calculation, so those aren't checked.", "formation_energy_from_the_elements_in_mid_gap": {"VASP_eV": 0.93, "dft_eV": 0.92, "difference_as_percent": -0.3}, "search_by_charge": {"+1": "It found no state more than 0.05 eV lower.", "−1": "It found no state more than 0.05 eV lower."}}}, "HSE06": {"method": {"name": "HSE06 supercell at one k-point, with the atoms relaxed from where r²SCAN+rVV10 left them after a search in PBEsol, and corrected for its size, with r²SCAN+rVV10's changes of energy in a larger supercell of 96 atoms at four k-points", "program": "Our DFT code, after the semilocal runs in VASP 6.6.1, with our own scripts for the search, the relaxations and the size correction", "known_error": "As it's run here, 19 levels of single donors were 0.10 eV from measured ones on average, or 32% of their mean depth. It gave no value for 1 more, which may be the harder ones. The tests of the method as it's run here weren't blind: the calculation, and our rules for which values count, were refined after results on those cases had been seen, though nothing was fitted to them. With an earlier build of VASP, no larger supercell and the atoms held, a blind test missed our pass mark on 20 donors, whose depths were 0.13 eV from measured ones on average (59% of the mean depth)."}, "values": {"host_band_gap_eV": 1.37, "stable_charges": null, "transition_levels": [{"charges": "+1/-1", "above_valence_band_eV": null, "below_conduction_band_eV": null}]}}, "DD-RSH-CAM": {"method": {"name": "DD-RSH-CAM supercell at one k-point, with the atoms relaxed from where r²SCAN+rVV10 left them after a search in PBEsol, and corrected for its size, with r²SCAN+rVV10's changes of energy in a larger supercell of 96 atoms at four k-points", "program": "Our DFT code, after the semilocal runs in VASP 6.6.1, with our own scripts for the search, the relaxations and the size correction", "known_error": "As it's run here, 20 levels of single donors were 0.15 eV from measured ones on average, or 50% of their mean depth, and mostly too deep. The tests of the method as it's run here weren't blind: the calculation, and our rules for which values count, were refined after results on those cases had been seen, though nothing was fitted to them. With an earlier build of VASP, no larger supercell and the atoms held, a blind test missed our pass mark on 17 donors, whose depths were 0.19 eV from measured ones on average (79% of the mean depth)."}, "values": {"host_band_gap_eV": 1.31, "stable_charges": null, "transition_levels": [{"charges": "+1/-1", "above_valence_band_eV": null, "below_conduction_band_eV": null}]}}}, "formation_energy_from_the_elements_in_mid_gap": {"about": "The guest comes from its element at 0 K, and any atom that it replaces returns to its own, so no compound limits their chemical potentials. The Fermi level is in the middle of HSE06's gap, and each method has its own lowest charge there. The elements have r²SCAN's structures and magnetic orders in each method, but for weak moments and moves worth under 0.05 eV, and any change that r²SCAN found in a larger supercell is added in each. Unless it's noted otherwise, the r²SCAN and rev-vdW-DF2 values are VASP's, shifted by our DFT code's difference from it on single points in r²SCAN. The HSE06 value comes from the same code and supercells as its levels, with no dispersion forces. The rev-vdW-DF2 value comes from single points in VASP on r²SCAN's structures and spins, at each charge within 0.5 eV of the lowest in r²SCAN. HSE06's and rev-vdW-DF2's formation energies haven't been checked against measurements.", "r²SCAN+rVV10": {"program": "VASP, shifted towards our DFT code", "charge": 1, "energy_eV": 0.92}, "HSE06": {"no_value": "It isn't settled in this method."}, "rev-vdW-DF2": {"program": "VASP, shifted towards our DFT code", "charge": 1, "energy_eV": 0.69}, "agreement": {"on_the_sign": "they agree", "spread_eV": 0.23, "spread_as_percent_of_the_mean_size": 29}}, "explaining_quantities": {"about": "These are for the first supercell, and the charges that came out stable, except those whose energy is only an estimate. Each functional relaxes from the last one's structure, and stops once it's predicted to gain under 8 meV more (16 in r²SCAN, after its first step), so distances may be a few hundredths of an Å off its own minimum, or still the last one's. One k-point can split bonds that should be equal, by as much as 6% for a soft centre in a narrow gap, and so a splitting of that size doesn't show a real distortion. A guest's move off its site may be false too. Orbitals are Kohn–Sham ones at the supercell's one k-point, which misses the band edges, and count from that functional's own valence-band top with no correction for the cell's charge, so they aren't transition levels. The nearest atoms needn't all be bonded.", "host_band_edges_on_r²SCAN+rVV10's_structure_with_the_mean_potentials_aligned": {"r²SCAN+rVV10": {"valence_band_top_eV": 0.0, "conduction_band_bottom_eV": 1.02}, "HSE06": {"valence_band_top_eV": -0.15, "conduction_band_bottom_eV": 1.21}}, "host_static_permittivity_in_r²SCAN_principal_values": [16.9, 17.6, 22.3], "r²SCAN+rVV10": {"moments_and_shares": "within VASP's atomic spheres", "nearest_atoms_of_the_replaced_atom_Å": {"Ge": [2.54, 2.55, 2.56]}, "by_charge": {"+1": {"nearest_atoms_Å": {"Ge": [2.84, 3.19]}, "guest_off_its_site_Å": 0.07, "largest_move_of_a_host_atom_Å": 0.74, "the_cell's_moment_μB": 0, "highest_filled_orbital": {"eV": -0.19, "percent_on_the_guest": 2}, "lowest_empty_orbital": {"eV": 1.28, "percent_on_the_guest": 4}}, "-1": {"is_settled": false, "nearest_atoms_Å": {"Ge": [3.11, 3.36, 3.4]}, "guest_off_its_site_Å": 0.09, "largest_move_of_a_host_atom_Å": 1.09, "the_cell's_moment_μB": 0, "highest_filled_orbital": {"eV": 0.45, "percent_on_the_guest": 2}, "lowest_empty_orbital": {"eV": 1.31, "percent_on_the_guest": 1}}}}, "HSE06": {"moments_and_shares": "Hirshfeld's and Voronoi's, in our DFT code", "nearest_atoms_of_the_replaced_atom_Å": {"Ge": [2.53, 2.55, 2.56]}, "by_charge": {"+1": {"is_settled": false, "nearest_atoms_Å": {"Ge": [2.82, 3.19]}, "guest_off_its_site_Å": 0.06, "largest_move_of_a_host_atom_Å": 0.75, "the_cell's_moment_μB": 0, "highest_filled_orbital": {"eV": -0.19, "percent_on_the_guest": 2}, "lowest_empty_orbital": {"eV": 1.64, "percent_on_the_guest": 3}}, "-1": {"is_settled": false, "nearest_atoms_Å": {"Ge": [3.09, 3.32, 3.4]}, "guest_off_its_site_Å": 0.04, "largest_move_of_a_host_atom_Å": 1.08, "the_cell's_moment_μB": 0, "highest_filled_orbital": {"eV": 0.47, "percent_on_the_guest": 2}, "lowest_empty_orbital": {"eV": 1.7, "percent_on_the_guest": 2}}}}, "DD-RSH-CAM": {"moments_and_shares": "Hirshfeld's and Voronoi's, in our DFT code", "nearest_atoms_of_the_replaced_atom_Å": {"Ge": [2.54, 2.55, 2.56]}, "by_charge": {"+1": {"is_settled": false, "nearest_atoms_Å": {"Ge": [2.83, 3.21]}, "guest_off_its_site_Å": 0.06, "largest_move_of_a_host_atom_Å": 0.75, "the_cell's_moment_μB": 0, "highest_filled_orbital": {"eV": -0.17, "percent_on_the_guest": 2}, "lowest_empty_orbital": {"eV": 1.58, "percent_on_the_guest": 3}}, "-1": {"is_settled": false, "nearest_atoms_Å": {"Ge": [3.11, 3.32, 3.4]}, "guest_off_its_site_Å": 0.05, "largest_move_of_a_host_atom_Å": 1.07, "the_cell's_moment_μB": 0, "highest_filled_orbital": {"eV": 0.46, "percent_on_the_guest": 2}, "lowest_empty_orbital": {"eV": 1.66, "percent_on_the_guest": 2}}}}}, "structure": {"host": {"relaxed_in": "r²SCAN+rVV10", "relaxed_by": "our DFT code", "cell": {"a": 10.967, "b": 3.797, "c": 4.549}, "sites": [["Ge", "4c", 0.1245, 0.25, 0.1161], ["Se", "4c", 0.3517, 0.25, 0.9891]], "starting_structure": "a measured one from the Crystallography Open Database"}, "defect_in_r²SCAN+rVV10": {"supercell_vectors_Å": [[0.0, -3.797, -9.098], [0.0, -11.391, 0.0], [-10.967, 0.0, -4.549]], "the_16_nearest_atoms_from_the_guest_by_charge_Å": {"+1": [["Ge", 0.32, -2.07, -1.87], ["Ge", 0.37, 2.11, -1.86], ["Ge", -3.03, -0.03, 1.01], ["Ge", 0.4, 1.91, 2.96], ["Ge", 0.45, -1.89, 2.97], ["Ge", 3.11, -0.11, 1.83], ["Se", -2.13, 1.9, -2.27], ["Se", -2.16, -1.93, -2.29], ["Se", -2.11, 1.94, 2.39], ["Se", -2.09, -1.97, 2.4], ["Se", 0.03, -3.8, -0.03], ["Se", 0.06, 3.81, -0.02], ["Se", 3.44, 1.8, 0.15], ["Se", 3.48, -2.0, 0.16], ["Ge", 3.09, -0.1, -2.68], ["Se", 0.06, 0.01, -4.47]], "-1, not settled": [["Ge", 0.42, 2.26, -1.54], ["Ge", -2.97, 0.06, 0.93], ["Ge", 0.24, 2.16, 2.57], ["Ge", 0.32, -1.83, 2.85], ["Ge", 0.47, -2.61, -2.42], ["Ge", 3.1, -0.06, 1.82], ["Se", -2.02, 2.0, -2.25], ["Se", -2.01, -1.95, -2.3], ["Se", 0.08, -3.72, 0.37], ["Se", -2.21, -1.88, 2.39], ["Se", 3.39, 1.87, 0.16], ["Se", -2.29, 2.06, 2.36], ["Se", 0.02, 3.93, 0.25], ["Ge", 2.85, -0.1, -2.75], ["Se", 3.47, -1.96, 0.14], ["Se", -0.15, 0.2, 4.34]]}}}, "notes": {"on all the methods": ["Charges from +1 to −1 were calculated, in a supercell of 48 atoms whose images lie 9.9 Å apart. There, at one mean-value k-point, away from Γ, VASP relaxed 43 defect structures with PBEsol, and then, with r²SCAN+rVV10, the best at each charge that the defect held. A relaxation stops, often at its first step in the second functional, once it is predicted to gain under 4 meV more in the first or 8 meV in the second (16 after its first step), and that gain is counted. One that runs out of steps may have up to 50 meV left. The size correction (after Kumagai and Oba) uses a static permittivity of 17 to 22 by axis. Of the structures in PBEsol, 28 began from random distortions, at charges of +1, 0 and −1, and ten of these came to no usable end. Where PBEsol left other forms near the best there, the lowest few were relaxed in r²SCAN+rVV10 too. Last, two in PBEsol began from the best structure of a nearby charge. That stage found no clearly lower state that is counted. Since the first supercell's size can decide between close structures, one more of them, at a charge of −1, was relaxed in r²SCAN+rVV10 in a larger one too. No clearly lower state came of that.", "Only the nearest neighbours are listed, so longer bonds may be left out.", "Every value leaves out spin–orbit coupling, which in r²SCAN+rVV10 narrows the host's gap by 0.02 eV (2%).", "The host was relaxed with its symmetry kept. On a coarser k-mesh that both codes took, VASP's gap with the supercell's PAW files differs from our DFT code's in HSE06 by −0.004 eV (−0.3%), and in DD-RSH-CAM by +0.037 eV (+2.8%).", "DD-RSH-CAM's share of exact exchange comes from the electronic permittivity in r²SCAN, and wasn't made self-consistent. Fitted to the screening in the random-phase approximation on r²SCAN's bands, its inverse range is 1.23 Å⁻¹.", "The search can still miss a lower structure. In 91 settled defects of a random sample, twelve further random starting structures at each charge that they held lowered the least energy at some Fermi level by over 0.1 eV in 11, in r²SCAN's first supercell. The median of those falls was 0.4 eV (17% of the gap), and the largest 1.9 eV. Counting unstable charges too, 27 of 424 states fell by over 0.1 eV. This record's values include no such further random structures.", "To scale any error here, 0.1 eV is 7.4% of this crystal's gap in HSE06. The tests and other runs of ours that the methods' notes cite mostly used earlier builds of the programs."], "on r²SCAN+rVV10": ["Aligned by the mean electrostatic potential, HSE06's valence-band top lies 0.15 eV below r²SCAN+rVV10's, and its conduction-band bottom 0.19 eV above r²SCAN+rVV10's, whose gap is 1.02 eV with the supercell's settings. Unless it is said below, a deep level stays put while those edges move, so its depth changes by that edge's shift.", "With r²SCAN+rVV10, VASP also relaxed the states that are stable or nearly so in a larger supercell, of 96 atoms whose images lie 14.2 Å apart, and corrected them likewise. That changed their energies by −0.06 eV at +1, −0.06 eV at 0 and +0.11 eV at −1. In that cell they and the perfect crystal were last relaxed with four k-points in place of one, which by itself changed their energies by up to 0.01 eV, except that a state with a trapped or a widely spread carrier kept one, and takes that change from a state without it. The results include those changes, while the structures are the first cell's. Any other charge takes the change of the nearest one that was repeated. Counting from the valence-band top, the first cell alone gave (+1/−1) at 1.16 eV. Not all of that is settled.", "These energies put the crystal 12 meV per atom above its competing phases of other formulas, which is within the functional's error, so it is taken as level with them, which narrows the chemical potentials' range or fixes them.", "At a charge of −1, but for the move of the conduction-band bottom to HSE06's, electrons are bound hardly more deeply than in the perfect crystal, if at all, and may lie on the host. So that charge isn't counted. Whether a charge more negative than +1 is stable isn't known, since that turns on an energy that this method can't give.", "These numbers aren't settled, and are only for information. With the Fermi level at the valence-band top, the formation energy came out at 3.35 eV at a charge of −1. Counted from the valence-band top, the runs put the level (+1/−1) at 1.25 eV.", "I₂ is taken as no richer than at 1000 K and 1 bar, and all else is at 0 K.", "The chemical potentials rest on energies at 0 K in r²SCAN+rVV10, by our DFT code, of the elements, the host and any competing phases, each relaxed within its symmetry and searched for lower magnetic states in small cells. Those phases were picked from lists of known and predicted crystals by earlier calculations and learned potentials' estimates, so one may have been missed. Unmeasured cells that seem to be only the host with a little of the guest weren't counted."], "on HSE06": ["Our DFT code then relaxed the perfect cell and three of the defect's structures in HSE06, on the same lattice but without dispersion forces. The perfect cell's atoms moved by up to 0.01 Å, which gained 0.01 eV, and the defect's structures were given the same moves beforehand. The valence-band top and the gap of 1.37 eV are HSE06's by our DFT code for the crystal's own cell, whose atoms were relaxed likewise, but on a k-mesh and with its symmetry kept. That widened the gap by 0.01 eV.", "The study in r²SCAN has these doubts. At a charge of −1, but for the move of the conduction-band bottom to HSE06's, electrons are bound hardly more deeply than in the perfect crystal, if at all, and may lie on the host. So that charge isn't counted. Whether a charge more negative than +1 is stable isn't known, since that turns on an energy that this method can't give. The hybrid started only from its structures, so a level beside a charge of −1 isn't settled here either.", "At each structure's end our DFT code searched for a lower electronic state, with the net spin free. The atoms were held in that search, so it can miss a state that is lower only once they have moved. For the states that count it found none more than 0.03 eV lower.", "With r²SCAN+rVV10, VASP also relaxed the states that are stable or nearly so in a larger supercell, of 96 atoms whose images lie 14.2 Å apart, and corrected them likewise. That changed their energies by −0.06 eV at +1, −0.06 eV at 0 and +0.11 eV at −1. In that cell they and the perfect crystal were last relaxed with four k-points in place of one, which by itself changed their energies by up to 0.01 eV, except that a state with a trapped or a widely spread carrier kept one, and takes that change from a state without it. HSE06 wasn't run in that cell, and its energies at those charges are given the same changes. Any other charge takes the change of the nearest one that was repeated.", "As the Fermi level rises through the gap, the defect's charge seems to go from +1 to −1. (+1/−1) isn't settled, and came out 1.30 eV above the valence-band top and 0.07 eV below the conduction-band bottom. It takes more than one electron at once, but there the charge 0 lies 0.06 eV higher by a hydrogen-like estimate, so near that a negative U isn't shown.", "Counting from the valence-band top, the study from r²SCAN+rVV10's energies, in HSE06's gap of 1.36 eV on r²SCAN's structure, has (+1/−1) at 1.25 eV. Not all of that study's levels are settled.", "At a charge of +1, it has 3 Ge at 2.80 to 3.19 Å, where Se had 3 Ge at 2.55 Å, and one Ge atom has moved 0.7 Å away from the defect's site.", "The defect's own relaxation in HSE06 gained 0.03 eV at +1, 0.03 eV at 0 and 0.02 eV at −1."], "on DD-RSH-CAM": ["Our DFT code then relaxed the perfect cell and three of the defect's structures in DD-RSH-CAM, on the same lattice but without dispersion forces. The perfect cell's atoms moved by up to 0.01 Å, which gained 0.00 eV, and the defect's structures were given the same moves beforehand. The valence-band top and the gap of 1.31 eV are DD-RSH-CAM's by our DFT code for the crystal's own cell, whose atoms were relaxed likewise, but on a k-mesh and with its symmetry kept. That hardly changed the gap. DD-RSH-CAM's share of exact exchange falls from 100% at short range to 8% at long range, which is the inverse of the crystal's electronic permittivity, and is half way between at 0.4 Å.", "The study in r²SCAN has these doubts. At a charge of −1, but for the move of the conduction-band bottom to HSE06's, electrons are bound hardly more deeply than in the perfect crystal, if at all, and may lie on the host. So that charge isn't counted. Whether a charge more negative than +1 is stable isn't known, since that turns on an energy that this method can't give. The hybrid started only from its structures, so a level beside a charge of −1 isn't settled here either.", "At each structure's end our DFT code searched for a lower electronic state, with the net spin free. The atoms were held in that search, so it can miss a state that is lower only once they have moved. For the states that count it found none more than 0.03 eV lower.", "With r²SCAN+rVV10, VASP also relaxed the states that are stable or nearly so in a larger supercell, of 96 atoms whose images lie 14.2 Å apart, and corrected them likewise. That changed their energies by −0.06 eV at +1, −0.06 eV at 0 and +0.11 eV at −1. In that cell they and the perfect crystal were last relaxed with four k-points in place of one, which by itself changed their energies by up to 0.01 eV, except that a state with a trapped or a widely spread carrier kept one, and takes that change from a state without it. DD-RSH-CAM wasn't run in that cell, and its energies at those charges are given the same changes. Any other charge takes the change of the nearest one that was repeated.", "As the Fermi level rises through the gap, the defect's charge seems to go from +1 to −1. (+1/−1) isn't settled, and came out 1.27 eV above the valence-band top and 0.04 eV below the conduction-band bottom. It takes more than one electron at once, but there the charge 0 lies 0.03 eV higher by a hydrogen-like estimate, so near that a negative U isn't shown.", "Counting from the valence-band top, the study from r²SCAN+rVV10's energies, in HSE06's gap of 1.4 eV, has (+1/−1) at 1.25 eV. That puts (+1/−1) 0.11 eV below HSE06's conduction-band bottom. Not all of that study's levels are settled.", "The defect's own relaxation in DD-RSH-CAM gained 0.03 eV at +1, 0.02 eV at 0 and 0.02 eV at −1."]}, "run_times": ["HSE06 single point, with a search for lower states, in our DFT code (48 atoms): 141 s on 8 vCPUs (AMD EPYC).", "HSE06 relaxation, with a search for lower states, in our DFT code, 4 runs (48 atoms): 84 to 583 s each on 8 vCPUs (AMD EPYC, Intel Xeon).", "HSE06 band edges of the host in our DFT code (8 atoms): 8 s on 16 vCPUs (AMD EPYC).", "HSE06 relaxation of the host's own cell in our DFT code (8 atoms): 38 s on 8 vCPUs (Intel Xeon).", "HSE06 band edges of the host in our DFT code (8 atoms): 20 s on 8 vCPUs (AMD EPYC).", "DD-RSH-CAM single point, with a search for lower states, in our DFT code (48 atoms): 209 s on 8 vCPUs (AMD EPYC).", "DD-RSH-CAM relaxation, with a search for lower states, in our DFT code, 4 runs (48 atoms): 121 to 645 s each on 8 vCPUs (AMD EPYC, Intel Xeon).", "DD-RSH-CAM band edges of the host in our DFT code (8 atoms): 10 s on 16 vCPUs (AMD EPYC).", "DD-RSH-CAM relaxation of the host's own cell in our DFT code (8 atoms): 96 s on 8 vCPUs (Intel Xeon).", "DD-RSH-CAM band edges of the host in our DFT code (8 atoms): 53 s on 8 vCPUs (Intel Xeon).", "HSE06 single point of a reference in our DFT code, 2 runs (3 to 4 atoms): 17 s each on 8 vCPUs (AMD EPYC).", "r²SCAN+rVV10 single point, with a search for lower states, in our DFT code, 3 runs (48 atoms): 36 to 45 s each on 8 vCPUs (AMD EPYC).", "r²SCAN+rVV10 single point of a reference in our DFT code, 2 runs (3 to 4 atoms): 3 to 4 s each on 8 vCPUs (AMD EPYC)."]}